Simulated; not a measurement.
{"title": "Diffusion of Al through IrO₂, by Ir vacancies", "series": ["Al in conducting borides, oxides and phosphides, on a metal's site", "Guests in IrO₂, on the Ir site"], "method": "Plane-wave PAW DFT in our DFT code, in a neutral periodic cell of the ideal crystal, of fixed size, at 0 K, with no zero-point energy or spin–orbit coupling. The learned potentials PET-MAD-S 1.6 and PET-OMat-S 1.0 proposed starting structures, and give none of the values. r²SCAN relaxed them with quicker settings: a 2×2×2 k-mesh, a smearing of 0.2 eV, coarser grids, larger cores for a host's late metals, and plane waves that fade out around 390 eV. r²SCAN's energies are single points at those structures, on a 5×5×5 mesh (interpolated from a coarser one) with that cutoff at 570 eV and a search for lower electronic and magnetic states, and are extrapolated from a smearing of 0.1 eV to none. PBEsol, RPBE and optB86b-vdW gave single points on the coarse mesh, with spin only where r²SCAN has moments and with those structures stretched to each one's own lattice, and take r²SCAN's correction for the mesh. HSE06 did likewise at r²SCAN's lattice, for r²SCAN's lowest form and highest saddle alone, though a hybrid on so coarse a mesh is unreliable in a conductor.", "search": "As the barrier was high, each potential led a search of its own. In the one that is kept, the potential found 21 forms and tried 178 paths between them. Over both, r²SCAN made 46 relaxations, screened the saddles that could matter by single points, and made 39 climbing-image elastic bands, from bent starts. No saddle's vibrations were calculated. The search allows one vacancy, within 5.7 Å of the guest, and at most one host atom on a wrong site, so it leaves out clusters of vacancies. This is diffusion through the perfect lattice, while in a real film grain boundaries are often much faster.", "definitions": "The migration barrier is the highest saddle of the lowest path found on which the guest can travel without end, over the defect's lowest form. The pair has to travel as a whole, so the vacancy must also get round the guest, or leave it and come back. A binding energy is positive where the two attract. The activation energies are the highest saddle over the lone guest on its site, with and without the cost of making the vacancy, and hold at low temperature while few guests are paired. But where a vacancy costs less than the binding energy, most guests on these sites are paired in equilibrium, so the one with equilibrium vacancies counts from the pair, and equals the migration barrier. Clusters aren't allowed for. A guest that prefers another sort of site has to pay that difference too. A removed host atom goes to a reservoir at either of two limits. Each is where the host meets that pure element (face-centred cubic Ir; O₂ gas) or, if that comes first, where the other element's vacancies cost nothing. Each method has its own limits, which are named as in r²SCAN. These are outer bounds, which ignore antisites, the host's other compounds and any that the guest would form. A relaxation volume is by how much the defect would swell the crystal at a fixed shape (which the bulk modulus also assumes), and directions are on the conventional cell's three axes.", "known_errors": "Against measurements, the main method's activation energies with equilibrium vacancies, taken at a pure element's chemical potential or midway between the two and not at these records' narrower limits, were 51% off on average (2.25 eV, and at worst 101% too high, for Mo in MoSi₂) for 10 cases in TiC, ZrC, NbC, NiAl, MoSi₂, TiSi₂, CoSi₂ and TiN, and 9 were too high. That misses our mark for the values. The other functionals erred alike. The cell's size and the search's limits explain a part. The rest, which wasn't tested, is probably that real samples are off stoichiometry, and diffuse by clusters of defects or along boundaries. So diffusion in a real film may be many decades faster. The barrier wasn't checked apart from the other terms. In tests, a final mesh 1.6 times as dense moved 9 barriers by 0.01 eV on average (0.4% of their size, and 0.03 eV at most), and 21 vacancies' formation energies by 0.03 eV on average (1.4% of their size, and 0.13 eV at most). Cells of twice the size moved 14 barriers by 0.09 eV on average (3.0% of their size, and 0.39 eV at most), and 12 vacancies' formation energies by 0.07 eV on average (2.3% of their size, and 0.29 eV at most). VASP in our DFT code's place moved 7 barriers by 0.01 eV on average (0.3% of their size, and 0.02 eV at most), and 4 vacancies' formation energies by 0.01 eV on average (0.3% of their size, and 0.02 eV at most). The search can miss a lower path or form. Of 53 routes that a test searched again, twice as hard and with other potentials, 4 ended with a saddle or a resting form over 0.1 eV lower, and 2 with one that much higher, by up to 23% of the barrier. Binding energies are less sure in proportion. The denser mesh moved 7 of them by 0.03 eV on average (9% of their size, and 0.06 eV at most), and the larger cells moved 10 by 0.04 eV (10%, and 0.14 eV at most).", "host": {"name": "IrO₂", "structure": "rutile", "space_group": "P4_2/mnm (136)", "r²SCAN lattice constants, Å": [4.488, 4.488, 3.161], "r²SCAN bulk modulus, GPa": 305, "supercell": "144 sites, at least 12.69 Å from their images", "formation energy, eV per atom": {"r²SCAN": -0.95, "PBEsol": -0.88, "RPBE": -0.61, "optB86b-vdW": -0.95}, "r²SCAN mean Bader charges, e": {"Ir": 1.86, "O": -0.93}, "r²SCAN chemical potentials, in eV from the pure elements'": {"Ir-rich": {"Ir": 0.0, "O": -1.43}, "O-rich": {"Ir": -2.86, "O": 0.0}}}, "values": {"migration barrier, eV": {"r²SCAN": 4.37, "PBEsol": 4.32, "RPBE": 3.74, "optB86b-vdW": 4.19, "HSE06": 4.17}, "vacancy's formation energy, eV": {"against pure Ir": {"r²SCAN": 3.88, "PBEsol": 2.99, "RPBE": 2.2, "optB86b-vdW": 3.08}, "Ir-rich": {"r²SCAN": 3.88, "PBEsol": 2.99, "RPBE": 2.2, "optB86b-vdW": 3.08}, "O-rich": {"r²SCAN": 1.02, "PBEsol": 0.34, "RPBE": 0.38, "optB86b-vdW": 0.24}}, "activation energy with equilibrium vacancies, eV": {"Ir-rich": {"r²SCAN": 8.27, "PBEsol": 7.34, "RPBE": 5.96, "optB86b-vdW": 7.3}, "O-rich": {"r²SCAN": 5.41, "PBEsol": 4.68, "RPBE": 4.14, "optB86b-vdW": 4.46}}, "binding energy of the lowest pair, eV": {"r²SCAN": -0.02, "PBEsol": -0.02, "RPBE": -0.02, "optB86b-vdW": -0.03}, "activation energy at a fixed concentration of vacancies, eV": {"r²SCAN": 4.39, "PBEsol": 4.35, "RPBE": 3.76, "optB86b-vdW": 4.22}, "r²SCAN binding energy of a pair 5.49 Å apart, partly with the quicker settings, eV": -0.02, "the path's highest hop that moves the guest": {"in which": "the guest moves 2.24 Å", "its top over the lowest pair, eV": {"r²SCAN": 2.38, "PBEsol": 2.27, "RPBE": 1.89, "optB86b-vdW": 2.26}}, "directions": "That barrier is for travel along [1 -1 0] or any equivalent. A vacancy that goes further than 5.7 Å from the guest wasn't tried, and might open more directions at that barrier.", "migration barrier in all three dimensions (an upper bound), eV": {"r²SCAN": 4.84, "PBEsol": 4.79, "RPBE": 4.22, "optB86b-vdW": 4.63}, "agreement": "r²SCAN, PBEsol, RPBE and optB86b-vdW put the migration barrier from 3.74 to 4.37 eV, a spread of 14% of r²SCAN's value."}, "rates": {"about": "Each is log₁₀ of a rate in s⁻¹, as ν exp(−E/kT) with that functional's energy. ν is 4.1 THz, the frequency in a sine-shaped well of the limiting hop's r²SCAN height, length and mass. That leaves out the entropy and the number of equivalent hops, which can add two or more decades, and an error of 0.1 eV is 0.75 decades at 400 °C.", "one pair's passages over the highest saddle": {"100 °C": {"r²SCAN": -46.4, "PBEsol": -45.8, "RPBE": -37.9, "optB86b-vdW": -44.0}, "400 °C": {"r²SCAN": -20.1, "PBEsol": -19.8, "RPBE": -15.4, "optB86b-vdW": -18.8}, "800 °C": {"r²SCAN": -7.9, "PBEsol": -7.7, "RPBE": -5.0, "optB86b-vdW": -7.1}}}, "the lowest form, in r²SCAN": {"form": "The guest is on a site of Ir, 0.0 Å from its centre. Empty site: Ir (5.7 Å from the guest).", "guest's nearest atoms' distances, Å": {"O": [1.92, 1.92, 1.92, 1.92, 1.92, 1.93]}, "guest's Bader charge, e": 2.6, "guest's Bader volume, Å³": 3.3, "guest's moment, μB": 0.0, "relaxation volume, Å³": -8.6, "atoms around the guest (x y z from it, Å)": "O -1.36 -1.36 -0.03; O -0.85 0.85 1.50; O 0.85 -0.85 1.50; O 1.36 1.36 -0.01; O -0.84 0.86 -1.51; O 0.86 -0.84 -1.51; Ir -0.03 -0.03 -3.09; Ir 0.00 0.00 3.10; O -3.11 1.39 0.00; O -1.39 3.11 0.00; O 1.39 -3.11 0.00; O 3.11 -1.39 0.00"}, "the highest saddle, in r²SCAN": {"on a hop in which": "an atom of Ir moves 1.7 Å", "that atom's nearest atoms' distances, Å": {"O": [1.75, 1.86, 1.93, 2.1]}, "guest's nearest atoms' distances, Å": {"O": [1.82, 1.85, 1.91, 1.95, 1.97, 2.04]}, "guest's Bader charge, e": 2.6, "guest's Bader volume, Å³": 3.3, "guest's moment, μB": 0.0, "relaxation volume, Å³": -3.0, "atoms around the guest (x y z from it, Å)": "O -1.37 -1.20 -0.07; O 0.86 -0.72 1.47; O 0.85 -0.68 -1.57; O -0.86 0.97 1.46; O 1.28 1.50 0.09; O -0.69 1.18 -1.51; Ir 0.39 2.84 -0.84; Ir 0.01 0.16 3.05; Ir 0.06 0.21 -3.18; O 1.39 -2.95 -0.06; O 3.13 -1.25 -0.07; Ir -2.25 -2.08 1.50; Ir 2.26 -2.09 1.52; Ir 2.24 -2.08 -1.64; Ir -2.24 -2.08 -1.64; O -3.12 1.55 -0.06"}, "path": {"about": "Energies here are r²SCAN's with the quicker settings, over form A, which is the lowest with the final ones. These hops can be repeated without end, and each round advances the guest by 3.17 Å along [1 -1 0] on average.", "forms": {"A": {"energy, eV": 0.0, "form": "The guest is on a site of Ir, 0.0 Å from its centre. Empty site: Ir (5.7 Å from the guest)."}, "B": {"energy, eV": 0.03, "form": "The guest is on a site of Ir, 0.0 Å from its centre. Empty site: Ir (4.5 Å from the guest)."}, "C": {"energy, eV": 2.38, "form": "The guest lies off the sites, 1.63 Å from the nearest. Empty sites: Ir (2.2 Å from the guest), Ir (2.2 Å from the guest)."}, "D": {"energy, eV": 4.09, "form": "The guest is on a site of Ir, 0.15 Å from its centre. Empty or shared sites: Ir (3.7 Å from the guest), Ir (4.6 Å from the guest). An atom of Ir (3.0 Å from the guest) lies off the sites, 1.81 Å from an atom of O."}, "E": {"energy, eV": 2.41, "form": "The guest is on a site of Ir, 0.04 Å from its centre. Empty or shared sites: Ir (3.5 Å from the guest), Ir (4.5 Å from the guest). An atom of Ir (3.6 Å from the guest) lies off the sites, 1.84 Å from an atom of O."}, "F": {"energy, eV": 0.47, "form": "The guest is on a site of Ir, 0.01 Å from its centre. Empty site: Ir (3.6 Å from the guest)."}}, "hops": [{"from": "B", "to": "C", "in which": "the guest moves 2.24 Å", "top, eV": 2.39}, {"from": "C", "to": "B", "in which": "the guest moves 2.24 Å", "top, eV": 2.39}, {"from": "B", "to": "D", "in which": "an atom of Ir moves 1.83 Å", "top, eV": 4.37}, {"from": "D", "to": "E", "in which": "an atom of Ir moves 1.7 Å", "top, eV": 4.37}, {"from": "E", "to": "F", "in which": "an atom of Ir moves 1.27 Å", "top, eV": 3.44}, {"from": "F", "to": "E", "in which": "an atom of Ir moves 1.27 Å", "top, eV": 3.44}, {"from": "E", "to": "D", "in which": "an atom of Ir moves 1.7 Å", "top, eV": 4.37}, {"from": "D", "to": "B", "in which": "an atom of Ir moves 1.83 Å", "top, eV": 4.37}]}, "run_times": ["r²SCAN relaxation of the perfect supercell, in our DFT code (144 atoms): 59 s on 16 vCPUs (AMD EPYC).", "r²SCAN single points at the full cutoff, on the fine mesh with a search for lower electronic states, and on the coarse mesh, in our DFT code, 3 runs (143 to 144 atoms): 539 to 2,387 s each on 32 vCPUs (AMD EPYC).", "single points in PBEsol, RPBE, optB86b-vdW, in our DFT code, 3 runs (143 to 144 atoms): 159 to 240 s each on 8 vCPUs (AMD EPYC).", "relaxations of a reference crystal or molecule in each functional, in our DFT code, 8 runs (1 to 6 atoms): 6 to 46 s each on 8 vCPUs (AMD EPYC).", "a search for forms and paths with the learned potential PET-MAD-S 1.6, which only proposes structures (143 atoms): 5,206 s on 8 vCPUs (AMD EPYC).", "a stretch of the search for the lowest path, which is many r²SCAN relaxations and elastic bands, in our DFT code, 4 runs (143 atoms): 2,469 to 3,617 s each on 16 vCPUs (AMD EPYC).", "a search for forms and paths with the learned potential PET-OMat-S 1.0, which only proposes structures (143 atoms): 2,342 s on 8 vCPUs (Intel Xeon).", "a stretch of the search for the lowest path, which is many r²SCAN relaxations and elastic bands, in our DFT code (143 atoms): 985 s on one H100.", "r²SCAN single points at the full cutoff, on the fine mesh with a search for lower electronic states, and on the coarse mesh, in our DFT code, 7 runs (143 atoms): 145 to 258 s each on one H100.", "single points in PBEsol, RPBE, optB86b-vdW, in our DFT code (143 atoms): 221 s on one H100.", "single points in HSE06, in our DFT code (143 atoms): 79 s on one H100.", "a search for single sites' forms with the learned potential PET-MAD-S 1.6, which only proposes structures, 2 runs (143 to 144 atoms): 130 to 1,328 s each on 4 vCPUs (AMD EPYC).", "r²SCAN relaxations of one site, in our DFT code, 2 runs (143 to 144 atoms): 71 s each on 8 vCPUs (AMD EPYC)."]}